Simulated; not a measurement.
{"formula": "RhIrPt", "space_group": "I4mm", "property": "plasma frequency and Fermi velocity", "method": {"name": "r²SCAN", "program": "The DFT code and BoltzTraP2 26.3.1", "known_error": "In our tests on 28 metals, its plasma frequencies missed the measured ones by 13% in the median and were mostly too high, most of all in the magnets Fe and FeSn, at 1.7 and 2.6 times the measured."}, "notes": ["BoltzTraP2 interpolated the bands from 387 irreducible k-points. The sums over the Fermi surface are at 300 K, without spin–orbit coupling. The plasma frequency is Drude's, unscreened. All electrons are taken to have one mean free path λ, which isn't calculated. Correlations that make electrons heavier are left out."], "structure": {"cell": {"a": 2.726, "c": 11.642}, "sites": [["Rh", "2a", 0, 0, 0], ["Ir", "2a", 0, 0, 0.3439], ["Pt", "2a", 0, 0, 0.6731]], "relaxed_in": "r²SCAN", "starting_structure": "a calculated one from the Alexandria database"}, "values": {"plasma_frequency_eV": 8.02, "rms_fermi_velocity_1e5_m_per_s": 5.2, "resistivity_times_mean_free_path_1e-16_ohm_m2": 4.24, "lowest_plasma_frequency_eV": 7.47, "highest_plasma_frequency_eV": 8.28, "resistivity_times_mean_free_path_along_best_axis_1e-16_ohm_m2": 3.91, "resistivity_times_mean_free_path_along_worst_axis_1e-16_ohm_m2": 5.13}, "ground_state": {"method": "r²SCAN", "program": "dft", "energy_above_hull_meV_per_atom": 43, "magnetic_order": "none"}, "notes_on_the_results": {"notes": ["The plasma frequency is 8.28 eV in the ab plane and 7.47 along c, with a root mean square of 8.02. On their own k-mesh, these sums have 1.31 states per eV and atom at the Fermi level.", "The resistivity times λ is 3.91 × 10⁻¹⁶ Ω m² in the ab plane and 5.13 along c, with a harmonic mean of 4.24."]}, "run_times": {"this_property": ["r²SCAN single point with band energies, 3 runs (3 atoms, 1,125 k-points): from 15 s (bands at 157 k-points) to 20 s (bands at 320 k-points) on 4 vCPUs (Intel Xeon), summing to 52 s.", "BoltzTraP2, band interpolation and Boltzmann transport, 2 runs (3 atoms): 12 s (8 bands, 157 irreducible k-points) and 16 s (9 bands, 387 irreducible k-points) on 4 vCPUs (AMD EPYC).", "Together these used 5.3 vCPU-minutes."]}}